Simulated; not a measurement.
{"formula": "Ta2PtSe4S2", "space_group": "C2/m", "property": "band gap", "method": {"name": "HSE06, without phonons or spin–orbit coupling, but for the values that name the coupling", "program": "dft", "known_error": "In our tests HSE06 closed several narrow gaps, of up to 0.3 eV, and an optical one of 0.75 eV. A zero can also be false where the real crystal has a lower symmetry."}, "notes": ["The calculation keeps the crystal's symmetry, so it could miss a gap that needs orbitals or charges to order, or atoms to pair."], "structure": {"cell": {"a": 12.41, "b": 3.339, "c": 10.179, "beta": 115.07}, "sites": [["Pt", "2a", 0, 0, 0], ["Ta", "4i", 0.3242, 0, 0.7145], ["Se", "4i", 0.0021, 0, 0.2427], ["Se", "4i", 0.3391, 0, 0.4536], ["S", "4i", 0.2065, 0, 0.1249]], "relaxed_in": "r²SCAN+rVV10", "starting_structure": "a calculated one from the Open Quantum Materials Database"}, "values": {"band_gap_eV": 0.0, "band_gap_with_spin_orbit_eV": 0.0}, "ground_state": {"method": "r²SCAN+rVV10", "program": "dft", "energy_above_hull_meV_per_atom": 13, "band_gap_eV": 0.0, "band_gap_with_spin_orbit_eV": 0.0, "magnetic_order": "none"}, "notes_on_the_results": {"notes": ["When HSE06 is made self-consistent with spin–orbit coupling, any gap is still under 0.05 eV."]}, "run_times": {"this_property": ["HSE06 single point with band energies (9 atoms, 108 k-points, bands at 7 k-points): 32 s on 16 vCPUs (AMD EPYC).", "HSE06 single point (9 atoms, 108 k-points): 22 s on 16 vCPUs (AMD EPYC).", "HSE06+SOC single point with band energies (9 atoms, 108 k-points, bands at 3 k-points): 2.9 min on 32 vCPUs (AMD EPYC).", "Together these used 1.8 vCPU-hours."]}}